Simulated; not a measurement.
{"formula": "Li2Sn3Br8", "space_group": "C2/m", "property": "Bader charges", "method": {"name": "r²SCAN+rVV10, with Bader's analysis of the density", "program": "our DFT code", "known_error": "In our tests on over 100 crystals, our DFT code's and VASP's mean charges of an element differed by 0.01 e in the median, and by about 0.3 e at most, in perchlorates, where our DFT code's match a calculation with all the electrons."}, "notes": ["A Bader charge is not an oxidation state: in a salt it's usually smaller, and in an alloy it also counts how the atoms share the space.", "Our own script averages the atoms' charges, and gives any maximum of the density on a bond between two like atoms of a non-metal or metalloid to those atoms.", "The values leave out spin–orbit coupling.", "The remaining notes are on the crystal's structure and ground state.", "The gap of a halide in r²SCAN+rVV10 is typically 25 to 35% too narrow, by our tests."], "values": {"mean_charges_e": {"Li": 0.9, "Sn": 1.2, "Br": -0.68}, "mean_basin_volumes_Å3": {"Li": 4.0, "Sn": 23.5, "Br": 40.9}}, "structure": {"cell": {"a": 13.878, "b": 8.561, "c": 7.361, "beta": 110.79}, "sites": [["Li", "4i", 0.3365, 0, 0.8914], ["Sn", "2a", 0, 0, 0], ["Sn", "4h", 0, 0.2604, 0.5], ["Br", "4i", 0.1363, 0, 0.7631], ["Br", "4i", 0.3697, 0, 0.2584], ["Br", "8j", 0.1276, 0.2507, 0.2523]], "relaxed_in": "r²SCAN+rVV10", "starting_structure": "a calculated one from the Alexandria database"}, "ground_state": {"method": "r²SCAN+rVV10", "program": "our DFT code", "energy_above_hull_meV_per_atom": 58, "magnetic_order": "none"}, "run_times": {"this_property": ["Our DFT code, r²SCAN+rVV10 single point with Bader charges (13 atoms, 105 k-points): 18 s on 16 vCPUs (Intel Xeon)."]}}